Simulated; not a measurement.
{"series": "Ta((CH3)3CN)(N(CH3)2)3*, on the clean faces of conductors", "what_changes": "the face", "about": "These values are gathered from the members' own records, and the series may have further members that aren't given here. A pair of members is compared in the methods that have both. The methods disagree on it if two put it in opposite orders, each by more than any stated margin, and it's otherwise too close to tell if one is within that margin. Signs are counted likewise. A percentage is null where the mean size is within the margin. Agreement between methods doesn't show that they're right.", "quantities": [{"quantity": "the energy of Ta((CH3)3CN)(N(CH3)2)3(g) → Ta((CH3)3CN)(N(CH3)2)3*, in eV", "methods_and_checks": ["Plane-wave PAW DFT. rev-vdW-DF2 made the structures and vibrations, from starts that learned potentials proposed, and r²SCAN+rVV10, optB88-vdW and RPBE are single points on those structures. optB88-vdW is close kin to rev-vdW-DF2, so their agreement shows little, and RPBE has no dispersion, so it binds large fragments too weakly. A star marks what is adsorbed. Each fragment is alone in its cell on a clean face, where a film that grows is crowded and rough. Energies are electronic, with no zero-point energy unless they say so. Against 9 binding energies of H, O and small molecules on Ru, Rh and Ir, derived from measurements, the mean absolute error was 0.33 eV (29% of the mean size) in rev-vdW-DF2, 0.49 (43%) in r²SCAN+rVV10, 0.33 (29%) in optB88-vdW and 0.29 (25%) in RPBE. In rev-vdW-DF2, all of them were too strong. RPBE's error is mostly that of NH₃ and two alkanes, which it binds too weakly or not at all. In rev-vdW-DF2, 7 differences between them of over 0.2 eV (0.61 on average) were 25% off, and 100% had the right sign. So rev-vdW-DF2 missed our pass mark (0.2 eV and 25%, with differences under 50% off and 85% right in sign). Trends between faces are barely tested. No measured case had a halogen, a precursor or a large ligand, or was on Mo or a compound. In all 26 whole reactions that were checked against tabulated enthalpies (of metal halides, carbonyls and RuO₄), all four methods put the way from the gaseous precursor to the film too far uphill, by a mean 1.6 to 1.9 eV a molecule (47% to 57% of the mean size). Their spread doesn't show this error, and how it's shared among the steps is unknown."], "members": [{"member": "Al₃Ta(110)", "rev-vdW-DF2": -2.58, "r²SCAN+rVV10": -2.8, "optB88-vdW": -2.7, "RPBE": 0.32}, {"member": "TaSi₂(10-12)", "rev-vdW-DF2": -2.3, "r²SCAN+rVV10": -2.58, "optB88-vdW": -2.41, "RPBE": 0.19}, {"member": "ε-TaN(10-11)", "note": "In DFT 1 of its 4 starts didn't stay whole, and the lowest of those became Ta((CH3)3CN)(N(CH3)2)2* + N(CH3)2*, so this minimum may be a high and short-lived one, whose energy is no guide to how strongly the face binds it.", "rev-vdW-DF2": -4.03, "r²SCAN+rVV10": -4.59, "optB88-vdW": -4.31, "RPBE": -1.04}], "agreement": {"margin": 0.05, "all methods but RPBE": {"on_each_member's_sign": {"agree": 3, "disagree": 0}, "on_each_pair's_order": {"agree": 3, "disagree": 0}}, "all methods": {"on_each_member's_sign": {"agree": 1, "disagree": 2}, "on_each_pair's_order": {"agree": 2, "disagree": 1}}, "r²SCAN+rVV10 against rev-vdW-DF2": {"on_each_member's_sign": {"agree": 3, "disagree": 0}, "on_each_pair's_order": {"agree": 3, "disagree": 0}, "mean_difference": -0.353, "mean_absolute_difference_as_percent_of_the_mean_size": 11.9, "mean_absolute_difference_in_changes_between_members_as_percent_of_their_mean_size": 19.7}, "optB88-vdW against rev-vdW-DF2": {"on_each_member's_sign": {"agree": 3, "disagree": 0}, "on_each_pair's_order": {"agree": 3, "disagree": 0}, "mean_difference": -0.17, "mean_absolute_difference_as_percent_of_the_mean_size": 5.7, "mean_absolute_difference_in_changes_between_members_as_percent_of_their_mean_size": 9.8}, "RPBE against rev-vdW-DF2": {"on_each_member's_sign": {"agree": 1, "disagree": 2}, "on_each_pair's_order": {"agree": 2, "disagree": 1}, "mean_difference": 2.79, "mean_absolute_difference_as_percent_of_the_mean_size": 94.1, "mean_absolute_difference_in_changes_between_members_as_percent_of_their_mean_size": 28.9}}}]}